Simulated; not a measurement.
{"formula": "Rb4CdSb2", "space_group": "R-3m", "property": "relaxed structure and formation energy", "method": {"name": "r²SCAN+rVV10", "program": "dft"}, "notes": ["A learned potential took the relaxation's first steps, and DFT finished it. No distortion of lower symmetry was looked for, except any that an order of spins or orbitals brings, so the crystal may be unstable against one.", "The values with spin–orbit coupling rest on a further run, with no atom moved. All the others leave it out.", "The hull is built from a list of measured and predicted phases of these elements, in the same method. Most of those were relaxed by a learned potential and then loosely by DFT, which in a few left the potential's cell as it was.", "A label such as Rb1 counts that element's sites, in the structure's order.", "The formation energy is relative to bcc Rb, hcp Cd and rhombohedral Sb.", "Our list of phases has no other structure of this formula, so none was compared.", "Without spin–orbit coupling, a narrow gap in r²SCAN+rVV10 of a compound of Sb, Te, Hg or Tl can be too wide as well as too narrow."], "values": {"formation_energy_eV_per_atom": -0.524, "energy_above_hull_meV_per_atom": 0, "cohesive_energy_eV_per_atom": 1.99, "band_gap_eV": 1.02, "gap_is_direct": false, "least_direct_gap_eV": 1.11, "density_g_per_cm3": 3.4, "volume_Å3_per_atom": 48.7, "magnetic_order": "none", "formation_energy_with_spin_orbit_eV_per_atom": -0.526, "band_gap_with_spin_orbit_eV": 0.95, "least_direct_gap_with_spin_orbit_eV": 0.95, "dimensions_of_bonding": 3, "is_polar": false, "nearest_neighbours_Å": {"Cd–Sb": 2.65, "Rb–Sb": 3.64}, "neighbours": {"Rb1": "4 Sb (1 at 3.64 and 3 at 3.78 Å) and 6 Rb (3 at 4.26 and 3 at 4.39 Å)", "Rb2": "3 Sb at 3.78 Å, 3 Cd at 3.91 Å and 6 Rb (3 at 4.26 and 3 at 4.71 Å)", "Cd": "2 Sb at 2.65 Å (180° apart) and 6 Rb at 3.91 Å", "Sb": "1 Cd at 2.65 Å and 7 Rb (1 at 3.64 and 6 at 3.78 Å)"}, "lowest_mixture_of_other_formulas": [{"formula": "Rb3Sb", "space_group": "Fm-3m", "share_of_atoms": 0.571, "formation_energy_eV_per_atom": -0.517, "structure_is_from": "the Materials Project"}, {"formula": "RbCdSb", "space_group": "P4/nmm", "share_of_atoms": 0.429, "formation_energy_eV_per_atom": -0.508, "structure_is_by_analogy": true}], "energy_above_that_mixture_meV_per_atom": -12}, "structure": {"cell": {"a": 6.248, "c": 30.25}, "sites": [["Rb", "6c", 0, 0, 0.2081], ["Rb", "6c", 0, 0, 0.3834], ["Cd", "3a", 0, 0, 0], ["Sb", "6c", 0, 0, 0.0877]], "relaxed_in": "r²SCAN+rVV10", "before_relaxation": {"source": "a calculated one, made by putting other elements into a structure from the Materials Project or the Crystallography Open Database and relaxing it with the learned potential PET-OMat", "space_group": "R-3m", "cell": {"a": 6.367, "c": 30.728}, "sites": [["Rb", "6c", 0, 0, 0.2089], ["Rb", "6c", 0, 0, 0.3862], ["Cd", "3a", 0, 0, 0], ["Sb", "6c", 0, 0, 0.0878]]}}, "notes_on_the_results": {"notes": ["The relaxed crystal is itself among the listed phases, one from OQMD.", "No moments survive from a start with parallel spins.", "The band gap is indirect, from the zone-boundary point k = (0.5, 0, 0.5) to Γ. The least direct gap lies at Γ. Here k is in the reciprocal axes of the conventional cell."], "on_the_method": {"known_error": "On compounds with a large volume per atom in our tests, it missed measured formation enthalpies by 0.06 eV per atom and volumes by 1.7% on average. Its competing phases and elements may have used any of our builds. Put on one zero, their energies agreed within 0.13 meV per atom in nine of ten, but about one magnetic run in fifty ended in another state."}}, "run_times": {"relaxation_and_ground_state": ["r²SCAN+rVV10 single point, 2 runs (7 atoms): 13 s (32 k-points, spin-polarised) and 14 s (25 k-points) on 4 vCPUs (Intel Xeon).", "r²SCAN+rVV10 relaxation (7 atoms, 64 k-points, 5 steps): 18 s on 4 vCPUs (Intel Xeon).", "r²SCAN+rVV10 relaxation (7 atoms, 108 k-points, 2 steps): 4 s on 16 vCPUs (AMD EPYC).", "r²SCAN+rVV10 single point with band energies, 2 runs (7 atoms, 32 k-points): 12 s (bands at 19 k-points) and 17 s (bands at 40 k-points) on 4 vCPUs (Intel Xeon).", "r²SCAN+rVV10+SOC single point with band energies (7 atoms, 25 k-points, bands at 8 k-points): 5 s on 16 vCPUs (AMD EPYC).", "Together these used 7.3 vCPU-minutes."]}}